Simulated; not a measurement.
{"formula": "MnTi4N5", "space_group": "I4/mmm", "property": "relaxed structure and formation energy", "method": {"name": "r²SCAN", "program": "dft", "known_error": "On magnetic metals in our tests, it missed measured formation enthalpies by 0.08 eV per atom and volumes by 2% on average. Its competing phases and elements may have used any of our builds. Put on one zero, their energies agreed within 0.13 meV per atom in nine of ten, but about one magnetic run in fifty ended in another state."}, "notes": ["A learned potential took the relaxation's first steps, and DFT finished it. No distortion of lower symmetry was looked for, except any that an order of spins or orbitals brings, so the crystal may be unstable against one.", "The hull is built from a list of measured and predicted phases of these elements, in the same method. Most of those were relaxed by a learned potential and then loosely by DFT, which in a few left the potential's cell as it was.", "In our tests the cohesive energies of 22 transition metals missed by 0.4 eV per atom on average, and a compound carries its elements' errors in proportion.", "The states at the Fermi level are averaged over about 0.1 eV.", "A label such as Ti1 counts that element's sites, in the structure's order.", "Our list of phases has no other structure of this formula, so none was compared.", "r²SCAN can give a metal moments that are too large, or that the real one lacks, and can choose the wrong order."], "structure": {"cell": {"a": 2.982, "c": 21.309}, "sites": [["Mn", "2a", 0, 0, 0], ["Ti", "4e", 0, 0, 0.2009], ["Ti", "4e", 0, 0, 0.4011], ["N", "2b", 0, 0, 0.5], ["N", "4e", 0, 0, 0.1015], ["N", "4e", 0, 0, 0.3004]], "relaxed_in": "r²SCAN", "before_relaxation": {"source": "a calculated one, made by putting other elements into a structure from the Materials Project or the Crystallography Open Database and relaxing it with the learned potential PET-OMat", "space_group": "I4/mmm", "cell": {"a": 2.998, "c": 21.08}, "sites": [["Mn", "2a", 0, 0, 0], ["Ti", "4e", 0, 0, 0.2002], ["Ti", "4e", 0, 0, 0.403], ["N", "2b", 0, 0, 0.5], ["N", "4e", 0, 0, 0.0983], ["N", "4e", 0, 0, 0.3007]]}}, "values": {"formation_energy_eV_per_atom": -1.664, "energy_above_hull_meV_per_atom": 14, "cohesive_energy_eV_per_atom": 6.25, "band_gap_eV": 0.0, "states_at_fermi_level_per_eV_per_atom": 0.36, "unenhanced_sommerfeld_coefficient_mJ_per_K2_per_mol_of_atoms": 0.85, "density_g_per_cm3": 5.55, "volume_Å3_per_atom": 9.48, "magnetic_order": "antiferromagnetic", "kind_of_order_is_decided_in_this_method": true, "net_moment_μB_per_formula_unit": 0.0, "dimensions_of_bonding": 3, "is_polar": false, "nearest_neighbours_Å": {"Mn–N": 2.11, "Ti–N": 2.11}, "neighbours": {"Mn": "6 N (4 at 2.11 and 2 at 2.16 Å), 8 Ti at 2.98 Å and 4 Mn at 2.98 Å [MnN₆ octahedron]", "Ti1": "6 N (4 at 2.11 and 2 at 2.12 Å) and 12 Ti (4 at 2.97, 4 at 2.98 and 4 at 3.03 Å) [TiN₆ octahedron]", "Ti2": "6 N (5 at 2.11 and 1 at 2.14 Å), 4 Mn at 2.98 Å and 8 Ti (4 at 2.98 and 4 at 3.03 Å) [TiN₆ octahedron]", "N1": "2 Ti at 2.11 Å and 4 Mn at 2.11 Å", "N2": "5 Ti (4 at 2.11 and 1 at 2.12 Å) and 1 Mn at 2.16 Å", "N3": "6 Ti (4 at 2.11, 1 at 2.12 and 1 at 2.14 Å)"}, "lowest_mixture_of_other_formulas": [{"formula": "Ti10N11", "space_group": "P-1", "share_of_atoms": 0.7, "formation_energy_eV_per_atom": -1.888, "structure_is_from": "our own calculations"}, {"formula": "Mn3N2", "space_group": "I4/mmm", "share_of_atoms": 0.167, "formation_energy_eV_per_atom": -0.585, "structure_is_from": "the Materials Project"}, {"formula": "TiN", "space_group": "Fm-3m", "share_of_atoms": 0.133, "formation_energy_eV_per_atom": -1.943, "structure_is_from": "the Materials Project"}], "energy_above_that_mixture_meV_per_atom": 14}, "notes_on_the_results": {"notes": ["Through its 6 N, Mn shares edges with 4 Mn and 8 Ti, and corners with 4 Mn (Mn–N–Mn 180°) and 2 Ti. Through its 6 N, Ti1 shares edges with 12 Ti, and corners with 1 Mn and 5 Ti (Ti–N–Ti 178 to 180°). Through its 6 N, Ti2 shares edges with 4 Mn and 8 Ti, and corners with 6 Ti (Ti–N–Ti 177 to 180°).", "The formation energy is relative to antiferromagnetic δ-Mn (lower in r²SCAN than its usual form), ω-Ti (lower in r²SCAN than its usual form) and N₂ molecules."]}, "run_times": {"relaxation_and_ground_state": ["r²SCAN single point, 9 runs (spin-polarised): from 8 s (10 atoms, 128 k-points) to 17 s (20 atoms, 100 k-points, light settings) on 4 vCPUs (AMD EPYC), summing to 1.7 min.", "r²SCAN single point, 8 runs (spin-polarised): from 8 s (20 atoms, 100 k-points, light settings) to 33 s (40 atoms, 144 k-points, light settings) on 16 vCPUs (AMD EPYC), summing to 2.1 min.", "r²SCAN relaxation, 9 runs (spin-polarised): from 13 s (10 atoms, 405 k-points, 6 steps) to 43 s (40 atoms, 135 k-points, 5 steps) on 16 vCPUs (AMD EPYC), summing to 3.3 min.", "r²SCAN single point with band energies (20 atoms, 480 k-points, bands at 212 k-points, spin-polarised): 28 s on 16 vCPUs (AMD EPYC).", "Together these used 1.7 vCPU-hours."]}}